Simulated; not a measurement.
{"formula": "C6H24I2N4O2", "space_group": "P2_1/c", "property": "band gap", "method": {"name": "HSE06, without phonons or spin–orbit coupling, but for the values that name the coupling", "program": "dft", "known_error": "In our tests on crystals of molecules or rare-gas atoms, HSE06's gap was 2 to 4.6 eV narrower than our G₀W₀'s and 3.8 narrower than one measured band gap, though 0.3 above one edge of absorption."}, "notes": ["The change that spin–orbit coupling makes to the gap is from HSE06 made self-consistent with it."], "structure": {"cell": {"a": 4.644, "b": 11.285, "c": 13.63, "beta": 90.93}, "sites": [["C", "4e", 0.0824, 0.0988, 0.1975], ["C", "4e", 0.0961, 0.5149, 0.0437], ["C", "4e", 0.1009, 0.5744, 0.2137], ["H", "4e", -0.0129, 0.652, 0.4478], ["H", "4e", 0.2011, 0.0199, 0.1751], ["H", "4e", 0.214, 0.1073, 0.3866], ["H", "4e", 0.2333, 0.1713, 0.2118], ["H", "4e", 0.2471, 0.568, 0.4046], ["H", "4e", 0.2512, 0.5022, 0.2305], ["H", "4e", 0.2273, 0.6538, 0.1958], ["H", "4e", 0.2216, 0.713, 0.3679], ["H", "4e", 0.24, 0.0594, 0.561], ["H", "4e", 0.2318, 0.592, 0.0266], ["H", "4e", 0.2662, 0.5868, 0.8424], ["H", "4e", 0.4161, 0.6617, 0.7589], ["O", "4e", 0.3711, 0.6635, 0.8284], ["N", "4e", 0.0798, 0.038, 0.3698], ["N", "4e", 0.1068, 0.6353, 0.3859], ["I", "4e", 0.3759, 0.1641, 0.9169]], "relaxed_in": "r²SCAN+rVV10", "starting_structure": "a measured one from the Crystallography Open Database"}, "values": {"band_gap_eV": 5.47, "gap_type": "direct", "valence_top_at": "Γ", "conduction_bottom_at": "Γ", "least_direct_gap_eV": 5.47, "band_gap_with_spin_orbit_eV": 5.3, "least_direct_gap_with_spin_orbit_eV": 5.3}, "ground_state": {"method": "r²SCAN+rVV10", "program": "dft", "energy_above_hull_meV_per_atom": 77, "band_gap_eV": 4.77, "band_gap_with_spin_orbit_eV": 4.62, "magnetic_order": "none"}, "notes_on_the_results": {"notes": ["The remaining notes are on the crystal's structure and ground state.", "Its volume ends 5% smaller than in the measured structure from which it began. The calculation leaves out thermal and zero-point expansion."]}, "run_times": {"this_property": ["HSE06 single point with band energies (76 atoms, 8 k-points, bands at 4 k-points): 35 s on 32 vCPUs (Intel Xeon).", "HSE06 single point with band energies (76 atoms, 6 k-points, bands at 2 k-points): 61 s on 16 vCPUs (Intel Xeon).", "HSE06+SOC single point with band energies (76 atoms, 6 k-points, bands at 2 k-points): 2.5 min on 32 vCPUs (Intel Xeon).", "Together these used 1.9 vCPU-hours."]}}